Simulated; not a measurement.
{"formula": "Zn3Te2Se", "space_group": "Cc", "property": "spin–orbit splittings at the band edges", "method": {"name": "r²SCAN with spin–orbit coupling", "program": "dft", "known_error": "In our tests on 11 semiconductors with no atom heavier than tellurium, r²SCAN's split-off energies were typically 5% under the measured ones (in Carrier and Wei, arXiv:cond-mat/0403409), while its gaps are usually too narrow, and its spin splittings have had only one test against measurement (Sakano et al., arXiv:1205.3005)."}, "notes": ["The bands, and so the gap, were made self-consistent with spin–orbit coupling, with no atom moved.", "The remaining notes are on the crystal's structure and ground state.", "The gap in r²SCAN+rVV10 is typically 20 to 30% too narrow, by our tests.", "With spin–orbit coupling a gap in r²SCAN+rVV10 is usually too narrow, so it needn't be nearer the real one than the gap without."], "values": {"r²SCAN_gap_without_the_coupling_eV": 1.76, "r²SCAN_gap_with_the_coupling_eV": 1.54, "valence_top_at": "Γ", "conduction_bottom_at": "Γ", "valence_split_off_energy_eV": 0.72, "valence_spin_splitting_meV": 0, "valence_spin_splitting_coefficient_α_eV_Å": 0.06, "conduction_spin_splitting_meV": 0, "conduction_spin_splitting_coefficient_α_eV_Å": "under 0.05"}, "structure": {"cell": {"a": 7.269, "b": 12.589, "c": 7.265, "beta": 109.43}, "sites": [["Zn", "4a", 0, 0.0751, 0], ["Zn", "4a", 0.0044, 0.2396, 0.5187], ["Zn", "4a", 0.0268, 0.4165, 0.0199], ["Te", "4a", 0.3847, 0.0846, 0.1374], ["Te", "4a", 0.3854, 0.253, 0.6371], ["Se", "4a", 0.3853, 0.42, 0.1382]], "relaxed_in": "r²SCAN+rVV10", "starting_structure": "a calculated one from the Alexandria database"}, "ground_state": {"method": "r²SCAN+rVV10", "program": "dft", "energy_above_hull_meV_per_atom": 13, "magnetic_order": "none"}, "notes_on_the_results": {"notes": ["Without the coupling, the valence edge at Γ has three levels within 71 meV. With it, the second pair of levels there lies 44 meV lower than the first, and the third 739 meV lower. That fits one threefold level which the crystal field has split, with a split-off energy of 715 meV, though the levels' orbitals weren't examined.", "Without the coupling, the conduction edge isn't a threefold level that lies clear of the other bands, so it gets no split-off energy.", "Spins at the valence edge: the band's two branches lie within 1 meV of each other. Near Γ they part by 2αk, with a linear coefficient α of 0.06 eV Å roughly along [3 0 2], under 0.05 along [0 1 0], and next to nothing at right angles to both. The spins keep mostly to one axis, along [0 1 0]. Their component along it makes up 96% of their squared length, with each direction of k weighted by its splitting squared. But the spin–orbit field that splits the branches keeps less to one axis than the spins do, since they follow it more fully along some axes than along others. The field's share, which is the largest α² over the sum of α² along α's three principal axes, is 76%, and counts as the overall share. Rashba's pattern makes up 39% of the spins' squared length, with the same weights.", "Spins at the conduction edge: the band's two branches lie within 1 meV of each other. Near Γ they have no splitting that is linear in k, or one with a coefficient under 0.05 eV Å. The fit gives about 0.020, which is too small to be resolved here."]}, "run_times": {"this_property": ["r²SCAN single point, 2 runs (12 atoms): 22 s (5×5×5 k-mesh) and 29 s (36 k-points) on 4 vCPUs.", "r²SCAN single point with band energies, 2 runs (12 atoms, 36 k-points): 11 s (bands at 83 k-points) and 11 s (bands at 19 k-points) on 16 vCPUs (AMD EPYC).", "r²SCAN+SOC single point with band energies (12 atoms, 36 k-points, with a search for the band edges over many further k-points): 82 s on 16 vCPUs (AMD EPYC).", "Together these used 31 vCPU-minutes."]}}